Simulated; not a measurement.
{"formula": "Tl3SbS3", "space_group": "R3m", "property": "second-order optical susceptibility", "method": {"name": "r²SCAN perturbation theory to third order, for the electrons at low frequency with the ions held, on the structure from r²SCAN+rVV10", "program": "The DFT code, with our own scripts for the figures over directions", "known_error": "In our tests on 17 crystals with gaps over 1.5 eV in r²SCAN, a main entry was typically 15% from the one measured with infrared light and at worst 3 times it, in NaNO₂, and small entries were far rougher."}, "notes": ["The response has local fields but no excitons, and keeps r²SCAN's own gap, which is about 1.6 eV on its k-mesh, though a mesh can miss the band edges.", "d is half of χ⁽²⁾, in Voigt's notation with x along a and z along c. Symmetry, and Kleinman's at low frequency, gives the entries that aren't listed, and all change sign in the inverted crystal.", "A powder's d is Kurtz and Perry's root mean square over orientations, which ignores phase matching. The largest d is a size, without its sign.", "The tests that give the known error had no compound of Tl.", "The values leave out spin–orbit coupling.", "The remaining notes are on the crystal's structure and ground state.", "The gap in r²SCAN+rVV10 is typically 20 to 30% too narrow, by our tests.", "With spin–orbit coupling a gap in r²SCAN+rVV10 is usually too narrow, so it needn't be nearer the real one than the gap without."], "values": {"powder_d_pm_per_V": 14.6, "largest_d_with_pump_and_harmonic_polarised_alike_pm_per_V": 29.8, "light_polarised_for_that_d": "along c", "d_pm_per_V": {"d33": 29.8, "d22": -9.58, "d31": -8.88}, "refractive_indices_for_light_polarised": {"across c": 3.09, "along c": 2.86}, "miller_ratio_pm_per_V": 0.028}, "structure": {"cell": {"a": 9.525, "c": 7.39}, "sites": [["Tl", "9b", 0.128, 0.872, 0], ["Sb", "3a", 0, 0, 0.5694], ["S", "9b", 0.13, 0.87, 0.411]], "relaxed_in": "r²SCAN+rVV10", "starting_structure": "a calculated one from the Materials Project"}, "ground_state": {"method": "r²SCAN+rVV10", "program": "dft", "energy_above_hull_meV_per_atom": 0, "magnetic_order": "none"}, "notes_on_the_results": {"notes": ["Miller's ratio is the powder's d over the cube of the mean linear susceptibility. The run bounds its own numerical error at 0.33 pm/V in an entry of d."]}, "run_times": {"this_property": ["r²SCAN DFPT Raman tensors and χ⁽²⁾ with their ground state (7 atoms, 4×4×4 k-mesh, 8×8×8 k-mesh for the density and further k-points of its own for the field's response): 73 s on 16 vCPUs (AMD EPYC)."]}}